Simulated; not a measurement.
{"formula": "YAuS2", "space_group": "R-3m", "property": "point defect", "of": {"defect": "Au vacancy"}, "method": {"name": "r²SCAN+rVV10 supercell at one k-point, searched from several starting structures in PBEsol, corrected for its size, and set against HSE06's band edges", "program": "VASP 6.6.1, with our DFT code for the band edges and the permittivity, and pydefect 0.10.1 for the correction"}, "notes": ["Charges from +3 to −1 were calculated, in a supercell of 48 atoms whose images lie 11.2 Å apart. There, at one mean-value k-point, away from Γ, VASP relaxed 16 defect structures with PBEsol, and then, with r²SCAN+rVV10, the best at each charge that the defect held. A relaxation stops, often at its first step in the second functional, once it is predicted to gain under 4 meV more in the first or 8 meV in the second, and that gain is counted. One that runs out of steps may have up to 50 meV left. The size correction (after Kumagai and Oba) uses a static permittivity of 9.0 to 10.0 by axis.", "The remaining notes are on the crystal's structure and ground state.", "The gap in r²SCAN+rVV10 is typically 20 to 30% too narrow, by our tests.", "With spin–orbit coupling a gap in r²SCAN+rVV10 is usually too narrow, so it needn't be nearer the real one than the gap without."], "caution": "Some of these results are doubtful; see the notes after them.", "values": {"host_band_gap_eV": 2.76, "stable_charges": [0, -1], "transition_levels": [{"charges": "0/-1", "above_valence_band_eV": 0.08, "below_conduction_band_eV": 2.67, "kind": "shallow acceptor"}], "formation_energy_with_fermi_level_at_valence_band_top_eV": {"+1": 1.9, "0": 1.39, "-1": 1.47}, "formation_energy_with_fermi_level_in_mid_gap_eV": 0.09, "growth_for_these_energies": {"favours_the_defect": "most", "chemical_potentials_from_elements_at_0_K_eV": {"Au": 0.0}, "in_equilibrium_with": ["the phases into which the crystal would decompose, in its place", "elemental Au"]}}, "structure": {"cell": {"a": 4.06, "c": 22.081}, "sites": [["Y", "3a", 0, 0, 0], ["Au", "3b", 0, 0, 0.5], ["S", "6c", 0, 0, 0.3968]], "relaxed_in": "r²SCAN+rVV10", "starting_structure": "a calculated one from the Alexandria database"}, "ground_state": {"method": "r²SCAN+rVV10", "program": "our DFT code", "energy_above_hull_meV_per_atom": 78, "magnetic_order": "none"}, "notes_on_the_results": {"notes": ["Aligned by the mean electrostatic potential, HSE06's valence-band top lies 0.41 eV below r²SCAN+rVV10's, and its conduction-band bottom 0.28 eV above r²SCAN+rVV10's, whose gap is 2.06 eV with the supercell's settings. These values leave out spin–orbit coupling, which narrows the ground state's gap by 0.18 eV. Unless it is said below, a deep level stays put while those edges move, so its depth changes by that edge's shift.", "The level (0/−1) is shallow: no deeper state of its hole was found by a search that began in PBEsol, and a hydrogen-like model with a calculated band mass of 0.58 free-electron masses binds it by roughly 0.084 eV.", "At a charge of −1, its 2 nearest S (at first 2.28 Å away) move about 0.05 Å inwards.", "At a charge of +1 it or the atoms near it can rearrange, but the best such structure that was found misses being stable by 0.51 eV where it comes nearest: one S atom nearby moves 2.3 Å, into the empty site, and then has 1 S at 2.09 Å and 1 Au at 2.30 Å.", "These energies put the crystal 78 meV per atom above its competing phases of other formulas, so it is taken as level with them, which narrows the chemical potentials' range or fixes them.", "With the Fermi level at the valence-band top, the formation energy is 2.36 eV at a charge of +3 and 1.88 eV at +2. By these runs those charges are never stable, and in a larger cell the defect may not keep them.", "With the Fermi level less than 1.29 eV below the conduction-band bottom its energy is below zero, so it would form until it had pushed the Fermi level back. No growth is in equilibrium with so unstable a crystal. Its own atoms' chemical potentials are on average 0.08 eV higher than those that are used, and one element's may be many times that, which would shift the formation energies, but not the levels.", "Only the nearest neighbours are listed, so longer bonds may be left out. HSE06 often makes so wide a gap too narrow, by a few tenths of an eV or, in the widest, by over 2 eV, so levels may lie further from one edge or both than is given, and one just inside the true gap may be missed. The edges' error also passes into the formation energies of charged states, and of those with a shallow or localised carrier.", "The remaining notes are on the crystal's structure and ground state.", "Another structure of this formula, one built by analogy with a form of YCuS₂, in space group Pnma, lies 37 meV per atom below the crystal."], "on_the_method": {"known_error": "This sort of defect wasn't checked systematically, but donors' levels deeper than 0.1 eV were 0.4 eV from measured ones on average, and anion vacancies' 0.6 eV; formation energies were 0.5 eV off for Schottky and Frenkel pairs, nearly all in halides, and a like calculation of neutral oxygen vacancies was 0.8 eV off."}}, "run_times": {"this_property": ["Our DFT code, r²SCAN single point, 2 runs (4 atoms): 4 s (100 k-points) and 7 s (400 k-points) on 4 vCPUs (AMD EPYC).", "Our DFT code, r²SCAN single point with band energies, 4 runs (4 atoms): from 5 s (100 k-points, bands at 18 k-points) to 7 s (196 k-points, bands at 4 k-points) on 4 vCPUs, summing to 24 s.", "Our DFT code, HSE06 single point with band energies (4 atoms, 100 k-points, bands at 4 k-points): 24 s on 16 vCPUs (Intel Xeon).", "Our DFT code, r²SCAN DFPT Γ-point phonons, permittivity and Born charges with their ground state (4 atoms, 196 k-points, further k-points of its own for the field's response): 47 s on 4 vCPUs (Intel Xeon).", "pydefect, finite-size charge corrections, 18 runs: 2 to 3 s each on 4 vCPUs (AMD EPYC), summing to 44 s.", "Its runs, timed or not, include those on the perfect crystal, and any on an element, but not those behind its hull of competing phases."]}}